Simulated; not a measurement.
{"formula": "Ba2BiPtO6", "space_group": "Fm-3m", "property": "orbital make-up of the electronic states", "method": {"name": "r²SCAN, with Löwdin's projections of the states", "program": "our DFT code", "known_error": "In our tests on 61 crystals, our DFT code and VASP agreed within 0.05 eV on a centre and 1 point on a share nine times in ten, but another choice of orbitals often changes a share by 10 to 60% of itself, and typically moves a centre by 0.1 eV, or by 0.3 for an early metal's d and 0.7 for a metal's p."}, "notes": ["Our DFT code projects the states on free atoms' orbitals, made orthogonal by Löwdin's method, and our own script averages over energy, so counts and shares are approximate.", "A shell's centre is the mean energy of the middle 80% of its filled states, over all its element's atoms, and its marks are the means around their 10% and 90% points. Its count includes its share of the bonds, so a formally empty shell has one too.", "What a shell has below the lowest energy that is counted, as in the 2s bands of N, O and F, is left out, so its count can be short.", "Energies are from the Fermi level, and states are counted down to −12 eV, or −17 for Ba 5p and Bi 6s. A shell may have gaps between its marks, so its centre is a mean and needn't be a level. Weight in a distant band can pull a mark far out, and the centre too.", "Densities of states are of both spins, and are converged to about 5%, except beside narrow peaks and in dips. Those at the Fermi level are averaged over about 0.1 eV, so beside a steep edge they take in its tail.", "The rest of the states lies in shells that aren't named, such as most elements' outer s, or in no orbital, as between the atoms. Most metals' empty p shells aren't projected on, so their neighbours' counts and shares take in part of that weight.", "The empty d shell of Ba is projected on for the shares, and not for the counts.", "The d shell of Ba is wide enough to take in part of the neighbours' states, so its weight at the Fermi level can be too high.", "These states are calculated without spin–orbit coupling, which would split Ba 5p, Bi 6p and Pt 5d.", "The remaining notes are on the crystal's structure and ground state.", "Without a U, r²SCAN can turn an insulating oxide or halide with moments into a metal.", "r²SCAN can give a metal moments that are too large, or that the real one lacks, and can choose the wrong order."], "caution": "The crystal's structure or ground state is in some doubt; see the notes after the results.", "structure": {"cell": {"a": 8.438}, "sites": [["Ba", "8c", 0.25, 0.25, 0.25], ["Bi", "4a", 0, 0, 0], ["Pt", "4b", 0.5, 0.5, 0.5], ["O", "24e", 0.2611, 0, 0]], "relaxed_in": "r²SCAN", "starting_structure": "a calculated one from the Open Quantum Materials Database"}, "values": {"filled_shells": {"Ba 5p": {"electrons_per_atom": 5.9, "centre_eV": -11.44, "lower_mark_eV": -11.6, "upper_mark_eV": -10.8}, "Bi 6s": {"electrons_per_atom": 1.4, "centre_eV": -8.22, "lower_mark_eV": -10.3, "upper_mark_eV": -0.6}, "Bi 6p": {"electrons_per_atom": 1.2, "centre_eV": -5.02, "lower_mark_eV": -7.1, "upper_mark_eV": -1.7}, "Pt 5d": {"electrons_per_atom": 7.6, "centre_eV": -3.64, "lower_mark_eV": -6.2, "upper_mark_eV": -0.3}, "O 2p": {"electrons_per_atom": 5.1, "centre_eV": -2.73, "lower_mark_eV": -6.0, "upper_mark_eV": -0.8}}, "states_at_the_fermi_level_per_eV_per_atom": 0.55, "mean_states_per_eV_per_atom_in_ranges_from_the_fermi_level": {"−1.5 to 0 eV": 0.63, "−0.3 to 0 eV": 0.86, "0 to 0.3 eV": 0.28, "0 to 1.5 eV": 0.066}, "shares_at_the_fermi_level_percent": {"O 2p": 55, "Pt 5d": 34, "Bi 6s": 5, "Ba 5d": 2, "the rest": 3}, "states_at_the_fermi_level_per_eV_per_atom_of_its_element": {"Ba 5d": 0.065, "Bi 6s": 0.27, "Bi 6p": 0.025, "Pt 5d": 1.83, "O 2p": 0.5}}, "ground_state": {"method": "r²SCAN", "program": "our DFT code", "energy_above_hull_meV_per_atom": 64, "magnetic_order": "ferromagnetic"}, "notes_on_the_results": {"notes": ["Within 1.5 eV of the Fermi level the density of states, per eV and atom and averaged over about 0.1 eV, is highest (1.00) at −0.25 eV. It stays above half of that from −0.72 to +0.03 eV. Within 1.5 eV of the Fermi level it is lowest (0.000) at the upper end of that range.", "The remaining notes are on the crystal's structure and ground state.", "Spin–orbit coupling takes the ground state's density of states at the Fermi level from 0.55 to 0.71 per eV per atom. So large a change may come from a sharp peak, and is then unreliable.", "Spin–orbit coupling takes the ground state's largest spin moment from 0.22 to 0.05 μB."]}, "run_times": {"this_property": ["Our DFT code, r²SCAN single point with density of states, 2 runs (10 atoms, 7×7×7 k-mesh, 14×14×14 k-mesh for the density of states, spin-polarised): 17 to 19 s each on 16 vCPUs (AMD EPYC).", "Of these, the runs added for the analysis of the shells (methods run: r²SCAN) used 4.5 vCPU-minutes.", "Of these, the runs added for the analysis of the Fermi level (methods run: r²SCAN) used 5.1 vCPU-minutes.", "A calculation may also rest on runs that weren't added for it."]}}